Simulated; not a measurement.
{"formula": "CaAlSn", "space_group": "Pnma", "property": "Mössbauer parameters", "of": {"nucleus": "119Sn"}, "method": {"name": "r²SCAN", "program": "dft", "known_error": "In our tests its isomer shifts missed 27 measured ones by 0.12 mm/s on average, and its splittings were typically a quarter off, and too large for tin(II)."}, "notes": ["The parameters are for atoms at rest. Velocities are for the γ ray of 23.87 keV. The splitting has the sign of eQVzz, for the excited level's tabulated quadrupole moment Q of −132 mb (Stone, IAEA, INDC(NDS)-0833, 2021).", "The isomer shift is against CaSnO₃ or SnO₂, from the density at the nucleus by a straight line that is fitted to the measured shifts of 27 sites. How well it ranks similar crystals hasn't been tested.", "Spin–orbit coupling is left out, which can move the gradients at and beside Sn. In our tests it moved some heavy elements' by next to nothing, and Bi's in Bi₂Se₃ by over half."], "caution": "The crystal's structure or ground state is in some doubt; see the notes after the results.", "values": {"sites": {"Sn": {"isomer_shift_mm_per_s": 1.88, "quadrupole_splitting_mm_per_s": -0.88, "Vzz_1e21_V_per_m2": 10.1, "asymmetry": 0.55, "Vzz_axis": "towards a neighbouring Al"}}}, "structure": {"cell": {"a": 7.392, "b": 4.56, "c": 8.917}, "sites": [["Ca", "4c", 0.0111, 0.25, 0.1841], ["Al", "4c", 0.1675, 0.25, 0.5836], ["Sn", "4c", 0.2851, 0.25, 0.9014]], "relaxed_in": "r²SCAN", "starting_structure": "a calculated one from the Alexandria database"}, "ground_state": {"method": "r²SCAN", "program": "dft", "energy_above_hull_meV_per_atom": 70, "magnetic_order": "none"}, "notes_on_the_results": {"notes": ["By Löwdin's projections, Sn's valence shell holds 1.30 s and 3.06 p electrons, of which the p orbital along the axis of Vzz holds 0.94 electrons, and the two across it 1.06 each on average. These counts move charge from anions to cations, so they compare only between sites with like neighbours, and to about 0.03 electron. In our tests an imbalance of under 0.2 electron followed the gradient poorly. In a few test crystals an s electron was worth about +3.6 mm/s of shift, and a p electron −0.4.", "The remaining notes are on the crystal's structure and ground state.", "Another structure of this formula, one built by analogy with a form of CaGaSn, in space group P6_3/mmc, lies 59 meV per atom below the crystal."]}, "run_times": {"this_property": ["r²SCAN single point with electric field gradients, 2 runs (12 atoms): 12 s (320 k-points) and 15 s (600 k-points) on 16 vCPUs (AMD EPYC).", "r²SCAN single point (12 atoms, 320 k-points): 12 s on 16 vCPUs (AMD EPYC).", "Together these used 10 vCPU-minutes."]}}